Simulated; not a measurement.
{"formula": "Cu2Mg3(PO4)3", "space_group": "C2/c", "property": "refractive index and optical absorption", "method": {"name": "r²SCAN by independent particles, moved to HSE06's gap, without excitons, local fields, phonons or spin–orbit coupling", "program": "dft", "known_error": "We have no test on magnets, and in our tests on 54 other crystals with direct gaps over 1.2 eV, it missed the refractive index measured below the gap by 3% on average."}, "notes": ["The onsets share the error of HSE06's gap. In our tests on nine magnetic oxides of copper, HSE06's gap was always wider than the measured one, by 1.4 eV on average.", "Coordinates of k are in the reciprocal axes of the conventional cell.", "The remaining notes are on the crystal's structure and ground state.", "r²SCAN can choose the wrong magnetic order, or give one to a crystal that really has none."], "caution": "Some of these results are doubtful; see the notes after them.", "values": {"refractive_index_at_long_wavelengths": 1.69, "electronic_permittivity": 2.86, "refractive_index_at_589_nm": 1.72, "refractive_index_at_589_nm_by_polarisation": {"nearly perpendicular to the ab plane": 1.68, "along b": 1.74, "at 3° from a": 1.75}, "birefringence_at_long_wavelengths": 0.055, "birefringence_at_589_nm": 0.069, "abbe_number": null, "onset_of_direct_absorption_at_1_per_μm_eV": 2.4, "onset_above_band_gap_eV": 0.01, "onset_of_direct_absorption_at_10_per_μm_eV": 5.57, "direct_absorption_at_589_nm_per_μm": 0, "efficiency_of_an_ideal_solar_cell_0.5_μm_thick_by_direct_absorption_percent": 8.1}, "structure": {"cell": {"a": 11.683, "b": 12.617, "c": 6.456, "beta": 114.07}, "sites": [["Cu", "4a", 0, 0, 0], ["Cu", "4e", 0, 0.4977, 0.25], ["Mg", "4e", 0, 0.7412, 0.25], ["Mg", "8f", 0.2129, 0.1578, 0.6204], ["P", "4e", 0, 0.2934, 0.25], ["P", "8f", 0.2327, 0.1151, 0.1236], ["O", "8f", 0.0374, 0.2271, 0.4652], ["O", "8f", 0.1027, 0.3753, 0.2601], ["O", "8f", 0.1248, 0.3934, 0.8235], ["O", "8f", 0.163, 0.1672, 0.8906], ["O", "8f", 0.1758, 0.0028, 0.1137], ["O", "8f", 0.2201, 0.1816, 0.3105]], "relaxed_in": "r²SCAN", "starting_structure": "a guess, made by putting other elements into another crystal's structure, and relaxing or resizing it with learned potentials"}, "ground_state": {"method": "r²SCAN", "program": "dft", "energy_above_hull_meV_per_atom": 0, "magnetic_order": "antiferromagnetic", "kind_of_order_is_decided_in_this_method": false}, "notes_on_the_results": {"notes": ["Every transition is moved up by 2.04 eV, which makes the least direct gap 2.40 eV, as in HSE06. That is also its band gap, to within 0.02 eV.", "The transition across r²SCAN's least direct gap, at the zone-boundary point k = (0.5, 0.5, 0), is forbidden or nearly so: its Kane energy 2|p|²/m is under 0.01 eV. No transition at that point up to 3.0 eV higher has a mean Kane energy of 1 eV.", "Some polarisation reaches 1 per μm at 2.40 eV, but from 3.37 to 4.33 eV none does, and only at 4.67 eV do they all. The first polarisation lies at 11° from a and the last along b, 90° apart. In between, the strongest absorption falls back to 0.00 per μm, at 4.22 eV.", "Up to 9 eV, the mean ε₂, smoothed by 0.1 eV, has peaks of 0.24 at 3.1 eV, 0.54 at 5.5 eV, 2.5 at 6.5 eV and 0.61 at 7.2 eV.", "The mean index doesn't rise from 656 nm to 486, where it is 1.71 and 1.71, so it has no Abbe number.", "Sunlight (AM1.5G) offers 7.7 mA/cm² above the band gap of 2.39 eV, of which a film 500 nm thick on a mirror, with no reflection at its front, absorbs 4.3. With only the radiative loss of a perfect absorber with that gap, a film's efficiency would be 8.1%. That is as uncertain as the absorption near the edge.", "The shift exceeds the gap that it corrects, so the strength of the absorption near the edge is uncertain. Where that absorption is strong, the index is uncertain too, even at long wavelengths. In a magnet one shift for all transitions is crude, and those within an ion's own shell, which colour many such crystals, are missing.", "A weaker band lies below the main absorption, and the onset at 1 per μm may be either's.", "The remaining notes are on the crystal's structure and ground state.", "Learned potentials relaxed some other structures of this formula and put them higher, and DFT didn't calculate them, so one may still be lower.", "The magnetic order is undecided, since the lowest states are too close to rank with confidence.", "Without a U, the gap in r²SCAN of a compound with moments on an open d shell can be several times too narrow."]}, "run_times": {"this_property": ["HSE06 single point with band energies (40 atoms, 18 k-points, bands at 6 k-points, spin-polarised): 2.3 min on 16 vCPUs (AMD EPYC).", "r²SCAN single point with independent-particle optics (40 atoms, 90 k-points, 257 bands, k·p interpolation between the k-points, spin-polarised): 3.4 min on 16 vCPUs (AMD EPYC).", "r²SCAN single point with independent-particle optics (40 atoms, 90 k-points, 1 k-point for the optics, 45 empty bands, spin-polarised): 2.6 min on 16 vCPUs (AMD EPYC).", "Together these used 2.2 vCPU-hours."]}}